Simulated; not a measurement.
{"formula": "MgIr2Ge", "space_group": "Fm-3m", "property": "optical response and colour of a metal", "method": {"name": "r²SCAN", "program": "dft", "known_error": "In our tests on 21 metals, its reflectance near 633 nm missed the measured one by 4 percentage points in the median, but by 19 to 28 in copper, TiN and AuAl₂, and in an earlier test by 38 in VN."}, "notes": ["The spectrum is that of independent particles, without local fields or spin–orbit coupling. The free electrons' damping isn't calculated, but taken as 0.1 eV. The transitions between bands are smeared by 0.1 eV, and their lifetimes, which would smooth peaks and dips, are left out.", "A reflectance is a flat surface's at normal incidence, and the colour is that of its mirror reflection in daylight. They and ε are means over polarisations. The film is free-standing and has that mean ε, and the sunlight is AM1.5G. The sphere is far smaller than the wavelength, and a value for a range is a mean over photon energy. The dip is the lowest clear local minimum from 390 to 750 nm, and its place is only rough.", "The lowest plasmon is taken as the first energy at which ε₁ rises through zero with an ε₂ under 2, or under 5 if that zero is sharp. The strongest peak of energy loss can lie far higher. Over 8 eV ε₁ often grazes zero, so the plasmon can be many eV wide, and another zero could have counted. Its energy hasn't been tested against measurement."], "structure": {"cell": {"a": 6.087}, "sites": [["Mg", "4a", 0, 0, 0], ["Ir", "8c", 0.25, 0.25, 0.25], ["Ge", "4b", 0.5, 0.5, 0.5]], "relaxed_in": "r²SCAN", "starting_structure": "a calculated one from the Open Quantum Materials Database"}, "values": {"unscreened_plasma_energy_of_free_electrons_eV": 3.03, "lowest_plasmon_eV": 19.84, "interband_onset_eV": null, "reflectance_percent": {"450 nm": 47, "550 nm": 47, "633 nm": 51, "650 nm": 52}, "permittivity_at_633_nm": {"ε1": 2.2, "ε2": 19}, "dip_in_reflectance": {"wavelength_nm": 480, "reflectance_percent": 46}, "interband_ε2": {"0.5 eV": 51, "0.75 eV": 53, "1 eV": 37, "1.25 eV": 32, "1.5 eV": 26, "2 eV": 18, "3 eV": 17, "5 eV": 8.6}, "colour_CIELAB": {"L*": 75, "a*": 3, "b*": 0, "C*": 3}, "sunlight_absorbed_by_an_opaque_piece_percent": 46, "daylight_through_a_10_nm_film_percent": 26, "absorption_of_a_small_sphere_in_water_um2_per_um3": {"400 to 700 nm": 13, "700 to 1350 nm": 4.9}, "mean_interband_ε2_from_800_to_2500_nm": 41}, "ground_state": {"method": "r²SCAN", "program": "dft", "energy_above_hull_meV_per_atom": 80, "magnetic_order": "none"}, "notes_on_the_results": {"notes": ["The mean ε₁ first rises through zero at 0.34 eV, but with an ε₂ of 38 that is too damped to count as a plasmon. The lowest zero that is sharp, or has little loss, is the plasmon at 19.84 eV.", "Up to 8 eV, the mean ε₂ of the transitions between bands has local peaks of 62 at 0.6 eV, 12 at 5.9 eV and 8.7 at 7.2 eV. It is already over 1 at 0.3 eV, the lowest energy that is looked at, so no onset is given. A clear window, in which it stays under 1 just above the plasmon, is looked for only where the plasmon lies under 5 eV.", "Between 0.5 and 5 eV, a small sphere of it in water absorbs with its most prominent peak at 3.20 eV, where its cross-section for each volume is 26 μm² per μm³ and ε is 0.80 + 11i. By 5 eV that cross-section has risen further, to 40. The sphere's plasmon needs ε₁ near −3.5 and a small ε₂.", "The remaining notes are on the crystal's structure and ground state.", "Spin–orbit coupling takes the ground state's density of states at the Fermi level from 0.26 to 0.32 per eV per atom."]}, "run_times": {"this_property": ["r²SCAN single point with independent-particle optics (4 atoms, 1,024 k-points, 59 bands, k·p interpolation between the k-points): 53 s on 4 vCPUs (Intel Xeon)."]}}